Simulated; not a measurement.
{"formula": "Ge", "space_group": "Fd-3m", "property": "sound speeds, the Debye temperature, and rough estimates of the thermal conductivity", "method": {"name": "Christoffel's equation for sound, starting from the crystal as relaxed in r²SCAN+rVV10", "program": "dft", "run_in": "r²SCAN+rVV10", "by_quantity": ["Debye temperature, longitudinal speed of sound, transverse speed of sound: r²SCAN+rVV10, from the elastic constants"], "in_general": "The elastic constants, from strained cells in the ground state's own method, give the speeds and the Debye temperature. Cahill's model gives the conductivity of a glass, and Slack's formula a rough one for the crystal, with no scattering calculated and the anharmonicity guessed from Poisson's ratio. In our test on 51 measured crystals, with r²SCAN's elastic constants, Slack's was typically off by a factor of 2.6, either way. The ground state's own program gives the stresses. Our own scripts fit the elastic constants to them, and apply the published formulas."}, "structure": {"origin_choice": 2, "cell": {"a": 5.653}, "sites": [["Ge", "8a", 0.125, 0.125, 0.125]], "relaxed_in": "r²SCAN+rVV10", "starting_structure": "a measured one from the Crystallography Open Database"}, "values": {"longitudinal_sound_speed_of_a_polycrystal_in_km/s": 5.26, "shear_sound_speed_of_a_polycrystal_in_km/s": 3.22, "Debye_mean_of_the_sound_speeds_in_km/s": 3.54, "highest_sound_speed_in_any_direction_in_km/s": 5.55, "lowest_sound_speed_in_any_direction_in_km/s": 2.77, "acoustic_impedance_of_a_polycrystal_in_MRayl": 28.1, "Debye_temperature_from_the_elastic_constants_in_K": 373, "least_lattice_thermal_conductivity_at_300_K_by_Cahill's_model_in_W/(m_K)": 0.75, "lattice_thermal_conductivity_at_300_K_by_Slack's_formula_in_W/(m_K)": 44.2}, "notes_on_the_results": {"notes": ["Sound, from the elastic constants by the DFT code's r²SCAN+rVV10: in a polycrystal 5.26 km/s lengthwise and 3.22 in shear, from a bulk modulus of 74.1 GPa, a shear modulus of 55.5 GPa and a density of 5.34 g/cm³. Its acoustic impedance is 28.1 MRayl.", "The three waves' speeds in km/s are 4.91, 3.57 and 3.57 along a. Over all directions they range from 2.77 to 5.55.", "Debye temperature: 373 K, from a mean speed of 3.54 km/s, which is over the single crystal's directions and weights the slowest waves most.", "Cahill's model gives 0.75 W/(m K) at 300 K for the conductivity that its lattice would have as a glass, which is roughly the least that it could have.", "Slack's formula gives 44 W/(m K) at 300 K, for 2 atoms in the primitive cell and a Grüneisen parameter of 1.29, which is only guessed from Poisson's ratio, 0.20. No scattering of phonons was calculated."]}, "run_times": {"this_calculation": ["r²SCAN+rVV10 relaxation in a fixed cell for the elastic constants, 2 runs (2 atoms, 21×21×21 k-mesh, 2 steps): 10 to 33 s each on 16 vCPUs (Intel Xeon)."]}}